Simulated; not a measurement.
{"formula": "Cu4P3Se4", "space_group": "P-1", "property": "phonon spectrum", "method": {"name": "harmonic phonons by finite displacements in r²SCAN", "program": "The DFT code for the forces and phonopy 4.13 for the interpolation, with our own scripts for the force constants and sums", "known_error": "In our tests of r²SCAN on insulators without moments, the highest optical frequency at Γ, without any longitudinal shift, was typically 1.3% from the measured one (91 crystals) and the entropy at 298 K 1.2% (62), with nine in ten within about 6 and 4%, but one soft polar mode was 30% too low."}, "notes": ["The force constants are from frozen waves at 8 distinct wavevectors, on a superlattice that is at least 12 Å across.", "The LO–TO splitting is from Born charges and ε∞ found by perturbation theory with r²SCAN.", "The sums over the modes are given whether or not the crystal survives to each temperature, and leave out anharmonicity and thermal expansion.", "An instability between the calculated wavevectors could be missed, as could a weak one to a uniform strain.", "The Debye temperature is that of a Debye spectrum with the same mean frequency, and can lie far from the usual one, which rests on the sound waves.", "The dispersion's lines are in the reciprocal axes of the conventional cell, and run from Γ up to the wave that doubles the primitive cell. A point with * is interpolated, which is least sure for the lowest branches, and can make a real mode imaginary. At ζ = 0 the longitudinal modes have their shift for that direction.", "Wavevectors q are in the reciprocal axes of the conventional cell.", "The remaining notes are on the crystal's structure and ground state.", "r²SCAN puts Cu's and Ag's filled d levels too high, so such a compound's gap is typically 0.6 to 1.1 eV too narrow, and can close."], "structure": {"cell": {"a": 6.439, "b": 7.077, "c": 10.609, "alpha": 73.28, "beta": 75.19, "gamma": 77.37}, "sites": [["Cu", "2i", 0.1144, 0.0857, 0.0931], ["Cu", "2i", 0.1472, 0.5102, 0.2572], ["Cu", "2i", 0.295, 0.7882, 0.6907], ["Cu", "2i", 0.3739, 0.1213, 0.2552], ["P", "2i", 0.096, 0.0255, 0.5678], ["P", "2i", 0.1527, 0.3932, 0.9779], ["P", "2i", 0.3328, 0.5604, 0.0466], ["Se", "2i", 0.1943, 0.8424, 0.2917], ["Se", "2i", 0.2315, 0.4522, 0.7527], ["Se", "2i", 0.2904, 0.275, 0.4373], ["Se", "2i", 0.2925, 0.878, 0.9089]], "relaxed_in": "r²SCAN", "starting_structure": "a calculated one from the Materials Cloud three-dimensional crystals database, as copied in the data set Massive Atomic Diversity"}, "values": {"has_imaginary_modes": false, "highest_frequency_cm-1": 503, "optical_frequencies_at_gamma_cm-1": [31, 44, 50, 52, 53, 56, 59, 62, 63, 76, 76, 79, 80, 84, 85, 97, 100, 104, 108, 109, 112, 116, 118, 126, 126, 133, 136, 140, 142, 147, 153, 158, 167, 169, 174, 178, 181, 189, 196, 201, 203, 209, 210, 216, 218, 220, 262, 277, 280, 286, 348, 358, 360, 362, 373, 378, 399, 412, 436, 439, 457, 476, 503], "frequencies_at_zone_boundary_cm-1": {"q = (0, 0, 1/2)": [26, 34, 35, 38, 45, 46, 48, 52, 54, 61, 62, 65, 70, 74, 78, 79, 84, 92, 96, 100, 101, 103, 111, 114, 115, 117, 128, 129, 129, 136, 137, 139, 150, 155, 156, 164, 172, 173, 176, 187, 188, 196, 200, 202, 208, 211, 216, 220, 221, 262, 278, 279, 285, 349, 360, 360, 365, 374, 379, 400, 412, 436, 440, 457, 476, 503], "q = (1/2, 0, 1/2)": [28, 43, 45, 48, 48, 54, 56, 59, 60, 60, 63, 65, 68, 74, 77, 81, 87, 91, 95, 97, 98, 102, 108, 116, 118, 122, 124, 126, 131, 134, 135, 150, 152, 162, 165, 167, 172, 181, 185, 189, 195, 197, 202, 208, 209, 211, 219, 219, 232, 255, 261, 278, 281, 350, 355, 358, 366, 377, 378, 400, 408, 436, 445, 449, 464, 479], "q = (0, 1/2, 1/2)": [29, 35, 35, 45, 48, 48, 53, 60, 62, 64, 64, 64, 71, 72, 76, 80, 87, 88, 98, 100, 104, 107, 111, 112, 115, 120, 127, 130, 132, 137, 140, 141, 149, 150, 160, 165, 168, 170, 178, 180, 191, 197, 199, 201, 209, 213, 215, 217, 219, 263, 276, 281, 283, 348, 358, 359, 362, 375, 376, 399, 411, 435, 440, 457, 476, 502], "q = (1/2, 0, 0)": [32, 39, 40, 46, 47, 51, 52, 58, 60, 65, 66, 68, 74, 74, 77, 82, 85, 89, 92, 96, 101, 107, 111, 113, 114, 119, 125, 125, 133, 136, 137, 149, 151, 163, 163, 166, 174, 181, 182, 190, 195, 198, 200, 209, 211, 213, 218, 219, 231, 256, 261, 278, 282, 351, 355, 360, 365, 374, 379, 400, 408, 436, 445, 447, 464, 479], "q = (1/2, 1/2, 1/2)": [32, 43, 45, 46, 47, 52, 54, 56, 60, 62, 64, 67, 75, 79, 80, 81, 86, 92, 95, 99, 104, 107, 109, 114, 115, 123, 124, 127, 130, 135, 139, 150, 150, 164, 164, 166, 175, 176, 181, 192, 194, 196, 202, 209, 210, 213, 217, 218, 232, 254, 263, 278, 281, 350, 351, 360, 369, 375, 376, 400, 407, 435, 446, 448, 464, 479], "q = (0, 1/2, 0)": [33, 40, 42, 44, 47, 49, 50, 56, 61, 61, 62, 66, 70, 70, 77, 78, 86, 92, 96, 101, 104, 110, 110, 112, 114, 118, 126, 129, 131, 133, 140, 140, 151, 154, 156, 164, 168, 173, 176, 186, 188, 197, 199, 200, 207, 213, 215, 219, 220, 264, 276, 280, 283, 349, 357, 361, 362, 374, 377, 400, 411, 436, 439, 457, 476, 501], "q = (1/2, 1/2, 0)": [34, 39, 44, 45, 48, 52, 55, 57, 58, 60, 67, 70, 77, 77, 79, 80, 85, 90, 96, 101, 103, 104, 110, 118, 118, 120, 122, 125, 132, 137, 137, 148, 149, 165, 166, 169, 170, 174, 185, 187, 194, 199, 200, 207, 211, 212, 218, 219, 233, 254, 262, 278, 280, 350, 353, 358, 370, 376, 376, 400, 407, 436, 443, 449, 464, 480]}, "dispersion_cm-1": {"(ζ, 0, 0)": {"ζ = 0": [0, 0, 0, 31, 45, 50, 52, 53, 56, 62, 63, 65, 76, 76, 79, 80, 84, 85, 98, 100, 104, 108, 110, 112, 117, 117, 126, 127, 133, 135, 141, 142, 147, 153, 159, 167, 169, 174, 178, 181, 189, 197, 201, 203, 209, 210, 216, 218, 220, 262, 277, 280, 286, 348, 358, 361, 362, 373, 379, 399, 412, 436, 439, 457, 476, 503], "ζ = 1/4*": [23, 26, 34, 42, 49, 50, 52, 55, 57, 63, 64, 67, 73, 78, 79, 80, 83, 88, 93, 98, 99, 106, 112, 115, 116, 119, 123, 127, 134, 137, 138, 145, 151, 161, 163, 167, 172, 175, 180, 183, 189, 199, 200, 205, 209, 211, 216, 218, 220, 261, 273, 279, 284, 349, 357, 360, 364, 374, 379, 399, 409, 435, 442, 451, 477, 487], "ζ = 1/2": [32, 39, 40, 46, 47, 51, 52, 58, 60, 65, 66, 68, 74, 74, 77, 82, 85, 89, 92, 96, 101, 107, 111, 113, 114, 119, 125, 125, 133, 136, 137, 149, 151, 163, 163, 166, 174, 181, 182, 190, 195, 198, 200, 209, 211, 213, 218, 219, 231, 256, 261, 278, 282, 351, 355, 360, 365, 374, 379, 400, 408, 436, 445, 447, 464, 479]}, "(0, ζ, 0)": {"ζ = 0": [0, 0, 0, 31, 45, 50, 53, 54, 56, 59, 63, 63, 76, 76, 80, 80, 84, 85, 98, 100, 104, 108, 110, 112, 116, 118, 126, 127, 133, 135, 140, 142, 147, 153, 159, 167, 169, 174, 178, 181, 189, 196, 201, 203, 210, 210, 216, 218, 220, 262, 277, 280, 286, 350, 358, 361, 362, 373, 378, 399, 412, 436, 439, 457, 476, 503], "ζ = 1/4*": [23, 27, 33, 42, 45, 49, 51, 56, 58, 60, 65, 66, 70, 72, 77, 79, 86, 91, 96, 98, 105, 107, 110, 113, 116, 116, 126, 128, 132, 135, 139, 141, 150, 153, 158, 163, 170, 174, 177, 184, 189, 196, 200, 200, 209, 212, 215, 219, 220, 263, 276, 280, 284, 349, 357, 361, 362, 373, 378, 399, 411, 436, 439, 457, 476, 502], "ζ = 1/2": [33, 40, 42, 44, 47, 49, 50, 56, 61, 61, 62, 66, 70, 70, 77, 78, 86, 92, 96, 101, 104, 110, 110, 112, 114, 118, 126, 129, 131, 133, 140, 140, 151, 154, 156, 164, 168, 173, 176, 186, 188, 197, 199, 200, 207, 213, 215, 219, 220, 264, 276, 280, 283, 349, 357, 361, 362, 374, 377, 400, 411, 436, 439, 457, 476, 501]}, "(0, 0, ζ)": {"ζ = 0": [0, 0, 0, 31, 45, 50, 52, 53, 56, 60, 63, 64, 76, 76, 79, 80, 84, 85, 97, 100, 104, 108, 110, 112, 117, 118, 126, 126, 133, 135, 140, 142, 147, 153, 158, 167, 169, 174, 178, 181, 189, 196, 201, 203, 210, 211, 216, 219, 220, 262, 277, 280, 286, 350, 358, 362, 365, 373, 379, 400, 412, 436, 439, 457, 476, 503], "ζ = 1/4*": [17, 19, 30, 37, 44, 48, 50, 52, 52, 61, 61, 67, 73, 74, 77, 82, 84, 88, 97, 100, 103, 107, 110, 113, 116, 117, 124, 128, 133, 136, 138, 141, 149, 154, 158, 164, 171, 173, 177, 184, 189, 196, 201, 202, 209, 211, 216, 219, 220, 262, 277, 279, 285, 349, 359, 362, 365, 373, 379, 400, 412, 436, 439, 457, 476, 503], "ζ = 1/2": [26, 34, 35, 38, 45, 46, 48, 52, 54, 61, 62, 65, 70, 74, 78, 79, 84, 92, 96, 100, 101, 103, 111, 114, 115, 117, 128, 129, 129, 136, 137, 139, 150, 155, 156, 164, 172, 173, 176, 187, 188, 196, 200, 202, 208, 211, 216, 220, 221, 262, 278, 279, 285, 349, 360, 360, 365, 374, 379, 400, 412, 436, 440, 457, 476, 503]}}, "density_of_states": {"bin_width_cm-1": 40, "percent_of_modes": [4, 19, 16, 12, 13, 10, 4, 2, 4, 6, 4, 5, 1]}, "mean_frequency_cm-1": 187, "mean_frequency_by_element_cm-1": {"Cu": 118, "P": 331, "Se": 148}, "debye_temperature_of_the_mean_frequency_K": 359, "widest_gap_cm-1": 62, "branch_groups": [{"branches": 49, "range_cm-1": [0, 233], "kinetic_energy_percent": {"Cu": 47, "Se": 45}}, {"branches": 4, "range_cm-1": [254, 286], "kinetic_energy_percent": {"P": 68, "Se": 16, "Cu": 16}}, {"branches": 6, "range_cm-1": [348, 380], "kinetic_energy_percent": {"P": 83, "Se": 14}}, {"branches": 1, "range_cm-1": [399, 401], "kinetic_energy_percent": {"P": 81, "Se": 15}}, {"branches": 1, "range_cm-1": [407, 412], "kinetic_energy_percent": {"P": 89}}, {"branches": 3, "range_cm-1": [434, 457], "kinetic_energy_percent": {"P": 97}}, {"branches": 2, "range_cm-1": [463, 503], "kinetic_energy_percent": {"P": 99}}], "zero_point_energy_meV_per_atom": 34.8, "vibrational_free_energy_meV_per_atom": {"50 K": 34, "100 K": 29, "200 K": 8, "298 K": -23, "600 K": -160, "1000 K": -401}, "vibrational_entropy_J_per_K_mol_atoms": {"50 K": 5.3, "100 K": 13.4, "200 K": 26.0, "298 K": 34.7, "600 K": 51.3, "1000 K": 63.9}, "isochoric_heat_capacity_J_per_K_mol_atoms": {"50 K": 8.4, "100 K": 15.1, "200 K": 20.8, "298 K": 22.8, "600 K": 24.4, "1000 K": 24.7}, "isochoric_specific_heat_at_298_K_J_per_g_K": 0.378, "mean_on_site_force_constant_N_per_m": {"Cu": 72, "P": 227, "Se": 128}, "rms_displacement_along_one_axis_at_298_K_Å": {"Cu": 0.155, "P": 0.094, "Se": 0.106}, "rms_displacement_along_one_axis_at_0_K_Å": {"Cu": 0.057, "P": 0.048, "Se": 0.044}, "rms_displacement_by_axis_at_298_K_Å": {"Cu": {"a": 0.163, "b": 0.14, "c": 0.154}, "P": {"a": 0.09, "b": 0.095, "c": 0.097}, "Se": {"a": 0.11, "b": 0.102, "c": 0.108}}}, "ground_state": {"method": "r²SCAN", "program": "dft", "energy_above_hull_meV_per_atom": 7, "magnetic_order": "none"}, "notes_on_the_results": {"notes": ["The optical frequencies at Γ are without the shift of the longitudinal modes, which takes none above the highest.", "The zone's boundary is listed only where a wave doubles the cell. The softest mode there has 62% of its kinetic energy on Cu and 30% on Se. Cu moves furthest."]}, "run_times": {"this_property": ["r²SCAN single point, 298 runs: from 29 s (22 atoms, 96 k-points) to 3.2 min (44 atoms, 48 k-points) on 16 vCPUs, summing to 8.5 h.", "r²SCAN DFPT permittivity and Born charges with their ground state (22 atoms, 60 k-points, further k-points of its own for the field's response): 9.2 min on 16 vCPUs (AMD EPYC).", "phonopy, phonon spectrum and thermal properties from given force constants (22 atoms): 7 s on 4 vCPUs (AMD EPYC).", "phonopy, phonon density of states from given force constants (22 atoms): 4 s on 4 vCPUs (AMD EPYC).", "phonopy, phonon dispersion from given force constants (22 atoms): 2 s on 4 vCPUs (AMD EPYC).", "Together these used 138 vCPU-hours."]}}